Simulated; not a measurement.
{"formula": "C22H24O2", "space_group": "P-1", "property": "electric field gradients and quadrupole couplings", "method": {"name": "r²SCAN+rVV10", "program": "dft", "known_error": "In our tests on 74 crystals, 83 quadrupole couplings of various elements lay typically 10% from the measured ones, and within 25% four times in five, though small ones can be far off."}, "notes": ["The gradients are for atoms at rest. Vzz is the tensor's principal value of largest size. A coupling is the size of eQVzz/h, for the isotope's tabulated quadrupole moment Q (Stone, IAEA, INDC(NDS)-0833, 2021). A site's number counts its element's sites in the structure's order.", "Our tests had no ²H. Where water or a CH₃, NH₃ or NH₄ group turns, a measured coupling is an average, and can be far smaller.", "The remaining notes are on the crystal's structure and ground state.", "In a crystal of molecules, the gap in r²SCAN+rVV10 was typically 35 to 45% narrower than by G₀W₀ in our tests."], "values": {"sites": {"C1": {"Vzz_1e21_V_per_m2": 0.96, "asymmetry": 0.53}, "C2": {"Vzz_1e21_V_per_m2": 0.4, "asymmetry": 0.27}, "C3": {"Vzz_1e21_V_per_m2": 3.15, "asymmetry": 0.07}, "C4": {"Vzz_1e21_V_per_m2": 0.49, "asymmetry": 0.14}, "C5": {"Vzz_1e21_V_per_m2": 3.47, "asymmetry": 0.06}, "C6": {"Vzz_1e21_V_per_m2": 3.54, "asymmetry": 0.12}, "C7": {"Vzz_1e21_V_per_m2": 2.57, "asymmetry": 0.31}, "C8": {"Vzz_1e21_V_per_m2": 0.62, "asymmetry": 0.36}, "C9": {"Vzz_1e21_V_per_m2": 3.37, "asymmetry": 0.13}, "C10": {"Vzz_1e21_V_per_m2": 4.54, "asymmetry": 0.17}, "C11": {"Vzz_1e21_V_per_m2": 2.72, "asymmetry": 0.3}, "H1": {"Vzz_1e21_V_per_m2": 2.72, "asymmetry": 0.03, "isotope": "2H", "quadrupole_coupling_size_MHz": 0.188, "highest_NQR_line_MHz": 0.143}, "H2": {"Vzz_1e21_V_per_m2": 2.8, "asymmetry": 0.03, "isotope": "2H", "quadrupole_coupling_size_MHz": 0.194, "highest_NQR_line_MHz": 0.147}, "H3": {"Vzz_1e21_V_per_m2": 2.79, "asymmetry": 0.02, "isotope": "2H", "quadrupole_coupling_size_MHz": 0.193, "highest_NQR_line_MHz": 0.146}, "H4": {"Vzz_1e21_V_per_m2": 2.9, "asymmetry": 0.06, "isotope": "2H", "quadrupole_coupling_size_MHz": 0.2, "highest_NQR_line_MHz": 0.153}, "H5": {"Vzz_1e21_V_per_m2": 2.77, "asymmetry": 0.04, "isotope": "2H", "quadrupole_coupling_size_MHz": 0.191, "highest_NQR_line_MHz": 0.145}, "H6": {"Vzz_1e21_V_per_m2": 2.74, "asymmetry": 0.04, "isotope": "2H", "quadrupole_coupling_size_MHz": 0.189, "highest_NQR_line_MHz": 0.143}, "H7": {"Vzz_1e21_V_per_m2": 2.85, "asymmetry": 0.04, "isotope": "2H", "quadrupole_coupling_size_MHz": 0.197, "highest_NQR_line_MHz": 0.15}, "H8": {"Vzz_1e21_V_per_m2": 2.74, "asymmetry": 0.03, "isotope": "2H", "quadrupole_coupling_size_MHz": 0.19, "highest_NQR_line_MHz": 0.144}, "H9": {"Vzz_1e21_V_per_m2": 2.8, "asymmetry": 0.04, "isotope": "2H", "quadrupole_coupling_size_MHz": 0.194, "highest_NQR_line_MHz": 0.147}, "H10": {"Vzz_1e21_V_per_m2": 2.76, "asymmetry": 0.03, "isotope": "2H", "quadrupole_coupling_size_MHz": 0.191, "highest_NQR_line_MHz": 0.144}, "H11": {"Vzz_1e21_V_per_m2": 2.79, "asymmetry": 0.05, "isotope": "2H", "quadrupole_coupling_size_MHz": 0.193, "highest_NQR_line_MHz": 0.147}, "H12": {"Vzz_1e21_V_per_m2": 2.79, "asymmetry": 0.03, "isotope": "2H", "quadrupole_coupling_size_MHz": 0.193, "highest_NQR_line_MHz": 0.146}, "O": {"Vzz_1e21_V_per_m2": -17.9, "asymmetry": 0.24, "Vzz_axis": "at 90° to its shortest bond (to C)", "isotope": "17O", "quadrupole_coupling_size_MHz": 11.1, "highest_NQR_line_MHz": 3.29}}}, "structure": {"cell": {"a": 5.897, "b": 7.956, "c": 9.963, "alpha": 107.98, "beta": 104.49, "gamma": 102.08}, "sites": [["C", "2i", 0.0456, 0.49, 0.293], ["C", "2i", 0.0758, 0.7708, 0.9554], ["C", "2i", 0.162, 0.9682, 0.7663], ["C", "2i", 0.165, 0.6798, 0.8279], ["C", "2i", 0.22, 0.0819, 0.6909], ["C", "2i", 0.2419, 0.8118, 0.753], ["C", "2i", 0.3606, 0.043, 0.5988], ["C", "2i", 0.3788, 0.6148, 0.8926], ["C", "2i", 0.3826, 0.7735, 0.6604], ["C", "2i", 0.4142, 0.1638, 0.5165], ["C", "2i", 0.4424, 0.8867, 0.584], ["H", "2i", 0.0192, 0.4356, 0.6199], ["H", "2i", 0.0319, 0.674, 0.0096], ["H", "2i", 0.0914, 0.1948, 0.0852], ["H", "2i", 0.0498, 1.0013, 0.8354], ["H", "2i", 0.1139, 0.5853, 0.2423], ["H", "2i", 0.199, 0.4492, 0.3459], ["H", "2i", 0.1553, 0.2015, 0.7009], ["H", "2i", 0.2183, 0.8971, 0.0405], ["H", "2i", 0.3165, 0.5221, 0.9463], ["H", "2i", 0.4429, 0.5378, 0.8064], ["H", "2i", 0.4423, 0.6508, 0.6414], ["H", "2i", 0.4664, 0.2679, 0.022], ["O", "2i", 0.3429, 0.3003, 0.531]], "relaxed_in": "r²SCAN+rVV10", "starting_structure": "a measured one from the Crystallography Open Database"}, "ground_state": {"method": "r²SCAN+rVV10", "program": "dft", "energy_above_hull_meV_per_atom": 121, "magnetic_order": "none"}, "notes_on_the_results": {"notes": ["By Löwdin's projections, O's p orbital along the axis of Vzz holds 1.85 electrons, and the two across it 1.43 each on average. These counts move charge from anions to cations, so they compare only between sites with like neighbours, and to about 0.03 electron. In our tests such counts followed large changes of a gradient, but not always those of about 10%.", "The remaining notes are on the crystal's structure and ground state.", "Its volume ends 6% smaller than in the measured structure from which it began. The calculation leaves out thermal and zero-point expansion."]}, "run_times": {"this_property": ["r²SCAN+rVV10 single point with electric field gradients (48 atoms, 120 k-points): 18 s on 16 vCPUs (AMD EPYC).", "r²SCAN+rVV10 single point (48 atoms, 120 k-points): 21 s on 16 vCPUs (AMD EPYC).", "Together these used 10 vCPU-minutes."]}}